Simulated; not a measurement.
{"formula": "Sc2Hf2Sn2C", "space_group": "I4/mmm", "property": "Mössbauer parameters", "of": {"nucleus": "119Sn"}, "method": {"name": "r²SCAN", "program": "dft", "known_error": "In our tests its isomer shifts missed 27 measured ones by 0.12 mm/s on average, and its splittings were typically a quarter off, and too large for tin(II)."}, "notes": ["The parameters are for atoms at rest. Velocities are for the γ ray of 23.87 keV. The splitting has the sign of eQVzz, for the excited level's tabulated quadrupole moment Q of −132 mb (Stone, IAEA, INDC(NDS)-0833, 2021).", "The hyperfine field rests on the calculated magnetic order, leaves out its orbital and dipolar parts, and isn't given as a value. At Sb in Pd₂MnSb it was 15% too large (Phys. Rev. C 13, OSTI 7362589).", "The isomer shift is against CaSnO₃ or SnO₂, from the density at the nucleus by a straight line that is fitted to the measured shifts of 27 sites. How well it ranks similar crystals hasn't been tested.", "Spin–orbit coupling is left out, which can move the gradients at and beside Hf and Sn. In our tests it moved some heavy elements' by next to nothing, and Bi's in Bi₂Se₃ by over half.", "The gradients are those of the magnetic state, whose order, uneven filling of the orbitals or slight distortion can give a site a gradient or an asymmetry that the structure's symmetry forbids."], "caution": "The crystal's structure or ground state is in some doubt; see the notes after the results.", "structure": {"cell": {"a": 4.431, "c": 15.022}, "sites": [["Sc", "4e", 0, 0, 0.1552], ["Hf", "4c", 0, 0.5, 0], ["Sn", "4e", 0, 0, 0.3562], ["C", "2a", 0, 0, 0]], "relaxed_in": "r²SCAN", "starting_structure": "a calculated one from the Alexandria database"}, "values": {"sites": {"Sn": {"isomer_shift_mm_per_s": 1.74, "quadrupole_splitting_mm_per_s": 0.43, "Vzz_1e21_V_per_m2": -5.22, "asymmetry": 0, "Vzz_axis": "along c (towards a neighbouring Sc)", "contact_hyperfine_field_T": null}}}, "ground_state": {"method": "r²SCAN", "program": "dft", "energy_above_hull_meV_per_atom": 80, "magnetic_order": "ferromagnetic", "kind_of_order_is_decided_in_this_method": false}, "notes_on_the_results": {"notes": ["At Sn the calculation gives a contact hyperfine field of −2.7 T, counted as positive along the crystal's net spin moment.", "By Löwdin's projections, Sn's valence shell holds 1.42 s and 3.33 p electrons, of which the p orbital along the axis of Vzz holds 1.15 electrons, and the two across it 1.09 each on average. These counts move charge from anions to cations, so they compare only between sites with like neighbours, and to about 0.03 electron. In our tests an imbalance of under 0.2 electron followed the gradient poorly. In a few test crystals an s electron was worth about +3.6 mm/s of shift, and a p electron −0.4.", "The remaining notes are on the crystal's structure and ground state.", "DFT often gives a metal weak moments that the real one lacks, so this one's may not be real."]}, "run_times": {"this_property": ["r²SCAN single point with electric field gradients, 2 runs (7 atoms, spin-polarised): 27 s (1,200 k-points) and 40 s (2,700 k-points) on 16 vCPUs (AMD EPYC).", "r²SCAN single point (7 atoms, 576 k-points, spin-polarised): 2.1 min on 4 vCPUs (Intel Xeon).", "Together these used 26 vCPU-minutes."]}}